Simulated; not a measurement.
{"title": "A matched pair for the selective deposition of HfO₂: HfCp(NMe₂)₃, with benzotriazole as the inhibitor, on Cu(111) and on HfO₂", "precursor": "HfCp(NMe₂)₃ [(cyclopentadienyl)tris(dimethylamido)hafnium]", "inhibitor": "benzotriazole", "co-reactant": "H₂O [water]", "series": ["Selective deposition: HfCp(NMe₂)₃ [(cyclopentadienyl)tris(dimethylamido)hafnium], after each inhibitor, on two surfaces. The first is bare Cu(111), and the second is amorphous HfO₂ with 6.7 OH per nm²"], "method": "Plane-wave PAW DFT, on periodic slabs. Learned potentials quenched any glass and proposed the poses and paths, and r²SCAN+rVV10 refined the lowest, so it gives the structures, bond lengths and charges. The other functionals' energies are single points on those structures, with hybrids only where the slab has a gap. A lower pose or path may exist, and only a few sorts of first reaction were searched. On a layer those were up to three sorts at what is left of the surface, and one attack on the inhibitor.", "known_errors": "Such calculations failed our test of whether they predict a measured selectivity. A kinetic rule, which we fixed beforehand, turned their energies into a call of growth on one surface, on the other, or with no selectivity. It was right for 22 of 50 published cases (44%), where always saying “no selectivity” is right for 25. Of the 25 selective cases it got 6 and had 3 backwards, and it called 9 of the other 25 selective. Where all the functionals agreed it was right for 19 of 38. On 24 further cases it got 11, as does that same guess. This tests the slabs, the energies and that rule together, and says nothing of any one energy's accuracy. The simpler comparisons of rates that are given here weren't tested themselves, and neither they nor the methods' agreement should be read as a forecast of whether or where a film grows. Each surface is one small, ideal patch, which is taken to stay as it is. A rate is that of the most reactive site that was found, however scarce, so a face with few such sites can seem as reactive as one with many. Steps, grain boundaries, dirt, later reactions, the precursor's decomposition in the gas and the growth of nuclei are left out, so a ratio of first steps' rates isn't a film's selectivity. This method's transition states missed our check against measurements: r²SCAN+rVV10 put 18 of 19, mostly of small molecules on silicon and metals, lower against the gas than experiments do, and was off by 0.38 eV on average (76% of their mean size, or 3.7 decades in a rate at 250 °C), and rev-vdW-DF2 by 0.30 eV (59%). A second check judged r²SCAN+rVV10's mean errors by pass marks that we fixed beforehand. Its measurements are mostly of small molecules, and its desorptions mostly of weakly bound ones, near 200 K. The 55 free-energy barriers to desorption from metals were 22% off, mostly too high, which passes, but is no better than guessing one value for all (rev-vdW-DF2 was 30% off, mostly too low, and misses). Without Au and Ag r²SCAN+rVV10's error is 32%, which would miss. The 31 on bare oxides and graphite were 18% off, which passes (rev-vdW-DF2 was 29% off, and misses). The 20 prefactors of desorption were 1.5 decades off, mostly too high, which only just passes, but is no better than guessing one value for all. The 16 free-energy barriers to a first reaction on metals were 26% off, mostly too low, which misses (rev-vdW-DF2 was 26% off, mostly too low, and misses). The 14 free-energy barriers to a layer's decomposition on metals were 51% off, mostly too high, which misses, and is no better than guessing one value for all (rev-vdW-DF2 was 50% off, and misses). The worst was four times too high, in a perfect layer that left its fragments no free site, and 3 more layers gave no value. The 10 chances that a precursor reacts at a collision were 4.2 decades off, too high in 8, which misses, and is no better than guessing one value for all (rev-vdW-DF2 was 4.0 decades off, too high in 8, and misses). About half of those references are our estimates from the dose that saturates a face, whereas the calculation is for its best site. The 12 chances that H₂ or CH₄ reacts at a collision with a metal were 1.6 decades off, too high in 12, which passes (rev-vdW-DF2 was 1.0 decades off, too high in 10, and passes). The 43 full layers' densities were 27% off, which misses. On metals the outcome was right for 42 of 43 molecules that react on heating, and 18 of 27 that leave whole, which misses. Another 5 of its slowest cases hadn't ended. No rate was checked for a precursor of Mo, Ru or Hf, on a native oxide, or for any precursor on a layer.", "definitions": "Energies are electronic ones, in eV, with no zero-point term. A binding energy, a top and a reaction energy count from the surface and the molecule apart, and are negative where they lie lower. A reaction's top is its highest saddle, or what stands in for one, and its products may lie higher still. Its barrier is that top above the whole molecule's bound state, as it's given. No barrier was searched between that state and the gas or a path's start, so the desorption barrier is taken as the binding's size. A reaction's values are those of the site where its path was followed, and its product may lie lower at another. A table of the fastest reaction's rates takes each method's own fastest at each temperature. But on a layer each reaction's way in from the gas was followed too, and gives the top where it's the harder step. A layer's loss counts from the intact layer, with any co-reactant apart. It's that of one of the better-held molecules, so a weaker one may go sooner, and the last ones later. A method that has no value for it is given r²SCAN+rVV10's in the fates. Those and the uptakes are a freshly dosed layer's, before any co-reactant. A star marks what is bound to the surface, and ·H a molecule or ligand that has taken up a hydrogen.", "rates": {"about": "Rates are by transition-state theory, from each named method's energies on r²SCAN+rVV10's structures, with a value for each temperature. The spread is the range of the methods' logarithms. rev-vdW-DF2 and optB88-vdW are close kin, so their agreement shows little. Gases are ideal, with their translation, rigid rotation, symmetry number and spin. Calculated vibrations are r²SCAN+rVV10's harmonic ones, of the whole molecule and of the surface's light atoms that it engages. A small imaginary one counts as real, and any under 50 cm⁻¹ is raised to that. Estimated vibrations come from a rule of ours, which turns a gas's rigid motions into soft vibrations and is fitted to calculated ones, so their prefactors are only typical ones. On 919 calculated states, most of them outside that fit, it misses the free energy's thermal part by 12% on average (about 13-fold in a rate at 280 °C), and by far more with bulky ligands, so it's shifted to match a like calculated state where there is one. For a bulky precursor that is bonded or reacting on an insulator's layer, that shift instead comes from fits of ours to how tightly its structure is held, made on about 4,000 calculated states. With each face left out in turn, they miss those states' thermal part by 5% on average (about threefold in a rate at 250 °C). They're less sure in the most crowded states, and at a top that is no saddle. On a conductor's layer the same fits are used, and are less sure, since they were made on insulators. They're corrected there by half of their mean miss on the clean face, for that precursor or else for others. Every site is taken to cover 0.2 nm², to match the calculated one, to ignore its neighbours and to trap each molecule that strikes it while it's empty. Desorption follows from that by detailed balance. “At once” marks a constant over kT/h, about 10¹³ s⁻¹, where this theory fails and no spread is given. A reaction's rate is how fast an unreacted site is converted for good, if that were its only reaction. A product can fall back until its by-product leaves, or until a further step uses it up, which is assumed to take a second. Only the time that a site spends unreacted is counted, so a rate can exceed that step's. A layer's group that leaves as a molecule counts as lost only once it's in the gas. An H atom that splits off an arriving molecule on a metal is assumed not to return. The rate includes the wait for a molecule, so it can't exceed the collisions, and methods that all reach that limit may still differ on the barrier. Tunnelling, other conformers and a weakly bound molecule's free gliding are left out, so the spread isn't the whole error. These are single steps on an ideal face, and not rates of growth.", "celsius": [150, 250, 350], "pressures_Pa": {"precursor": 10, "inhibitor": 100, "co-reactant": 100}}, "surfaces": {"Cu(111)": {"is": "bare Cu(111)", "work_function_eV": {"r²SCAN+rVV10": 4.93}}, "HfO₂": {"is": "amorphous HfO₂ with 6.7 OH per nm²", "note": "This is one patch of 1.2 nm² of one glass, whose sites differ from each other and from other patches'.", "slab's_band_edges_from_the_vacuum_eV": {"r²SCAN+rVV10": {"highest_filled": -5.69, "lowest_empty": -1.4}, "HSE06-D3(BJ)": {"highest_filled": -6.39, "lowest_empty": -1.07}}}}, "precursor_on_the_clean_surfaces": {"Cu(111)": {"cell": "0.88 nm², 64 atoms before the gas, 4×4 k-points and 510 eV", "doubts": ["Some of these results are doubtful; see the notes after them."], "whole_molecule": {"held_by": "3 bonds between its N and the face's Cu and 3 bonds between its Hf and the face's Cu", "shortest_distances_Å": {"its N to the face's Cu": 2.24, "its Hf to the face's Cu": 3.09}, "its_most_stretched_bond": "Hf–N, by 4%", "bader_charge_of_the_bound_molecule_e": 0.0, "binding_energy_eV": {"r²SCAN+rVV10": -1.37, "rev-vdW-DF2": -0.8, "optB88-vdW": -1.01, "spread": "0.57 eV (42%)"}, "vibrations": "calculated", "desorption": {"log10_prefactor_per_second_at_250_C": 21.4, "log10_rate_constant_per_second": {"r²SCAN+rVV10": [5.9, 8.9, 10.8], "rev-vdW-DF2": [12.6, "at once", "at once"], "optB88-vdW": [10.1, 12.3, "at once"], "spread": [6.7, null, null]}}}, "fastest_reaction_by_r²SCAN+rVV10_at_250_C": {"equation": "HfCp(NMe₂)₃ → C₁₁H₂₂HfN₃* + H*, by C–H scission", "doubts": ["Some of these results are doubtful; see the notes after them."], "sort": "scission of one of its C–H bonds", "lengths_at_its_top_Å": {"C–H, parting": 1.83}, "bader_charge_of_the_gas's_atoms_at_its_end_e": 0.03, "reaction_energy_eV": {"r²SCAN+rVV10": -0.87, "rev-vdW-DF2": -0.5, "optB88-vdW": -0.7, "spread": "0.37 eV (43%)"}, "vibrations": "calculated", "log10_prefactor_per_second_at_250_C": 15.0, "notes_on_the_results": {"doubts": ["By r²SCAN+rVV10 at 250 °C its H could return within a second, so its rate holds only if that H is carried off."]}}, "other_reactions": [{"equation": "HfCp(NMe₂)₃ → Hf(C₅H₅)(NMe₂)₂* + NMe₂*", "doubts": ["Some of these results are doubtful; see the notes after them."], "r²SCAN+rVV10": {"reaction_energy_eV": -1.3}, "notes_on_the_results": {"doubts": ["At 250 °C its product mostly falls back.", "On its path the molecule comes near its periodic image, so the values include that contact."]}}, {"equation": "HfCp(NMe₂)₃ → Hf(NMe₂)₃* + C₅H₅*", "doubts": ["Some of these results are doubtful; see the notes after them."], "r²SCAN+rVV10": {"reaction_energy_eV": -1.75}, "notes_on_the_results": {"doubts": ["Another proposed path, which might be lower, came to nothing in DFT.", "On its path the molecule comes near its periodic image, so the values include that contact.", "Its reaction energy is that of a lower form of the product, to which no way was calculated."]}}], "notes_on_the_results": {"doubts": ["The bound molecule comes within 2.3 Å of its periodic image, so its energy includes that contact."]}}, "HfO₂": {"doubts": ["Some of these results are doubtful; see the notes after them."], "whole_molecule": {"held_by": "1 bond between its Hf and the face's O, 1 bond between its N and the face's Hf and 1 hydrogen bond between its N and the face's H", "shortest_distances_Å": {"its Hf to the face's O": 2.12, "its N to the face's Hf": 2.43, "its N to the face's H": 1.7}, "its_most_stretched_bond": "Hf–N, by 14%", "bader_charge_of_the_bound_molecule_e": 0.07, "binding_energy_eV": {"r²SCAN+rVV10": -1.75, "rev-vdW-DF2": -1.42, "optB88-vdW": -1.76, "HSE06-D3(BJ)": -1.78, "ωB97M-V": -1.88, "spread": "0.46 eV (26%)"}, "vibrations": "calculated"}, "fastest_reaction_by_r²SCAN+rVV10_at_250_C": {"equation": "O–H* + HfCp(NMe₂)₃ → O–Hf(C₅H₅)(NMe₂)₂* + HNMe₂", "doubts": ["Some of these results are doubtful; see the notes after them."], "sort": "exchange of its NMe₂ with the face's O–H", "lengths_at_its_top_Å": {"O–H, parting": 1.12, "H–N, forming": 1.45, "Hf–O, forming": 2.11}, "reaction_energy_with_the_by_product_in_the_gas_eV": {"r²SCAN+rVV10": -1.68, "rev-vdW-DF2": -1.4, "optB88-vdW": -1.63, "HSE06-D3(BJ)": -1.87, "ωB97M-V": -1.83, "spread": "0.47 eV (28%)"}, "the_same_with_the_product_settled_to_a_lower_form_which_the_rates_do_not_use_eV": {"r²SCAN+rVV10": -1.89, "rev-vdW-DF2": -1.62, "optB88-vdW": -1.85, "HSE06-D3(BJ)": -2.09, "ωB97M-V": -2.02, "spread": "0.47 eV (25%)"}, "desorption_barrier_of_the_by_product_eV": {"r²SCAN+rVV10": 0.79, "rev-vdW-DF2": 0.63, "optB88-vdW": 0.79, "HSE06-D3(BJ)": 0.6, "ωB97M-V": 0.87, "spread": "0.27 eV (34%)"}, "vibrations": "calculated", "log10_prefactor_per_second_at_250_C": 12.5, "notes_on_the_results": {"doubts": ["Another proposed path, which might be lower, came to nothing in DFT."]}}, "other_reactions": [{"equation": "HfCp(NMe₂)₃ → Hf(C₅H₅)(NMe₂)₂* + NMe₂*", "doubts": ["Some of these results are doubtful; see the notes after them."], "r²SCAN+rVV10": {"reaction_energy_eV": -1.46}, "notes_on_the_results": {"doubts": ["No barrier was found.", "At 250 °C its product mostly falls back.", "Its path starts from a shallow minimum 1.08 eV above the bound molecule in r²SCAN+rVV10, so a molecule that has settled needs at least that much.", "On its path the molecule comes near its periodic image, so the values include that contact.", "Its reaction energy is that of a lower form of the product, to which no way was calculated."]}}, {"equation": "O–H* + HfCp(NMe₂)₃ → O–Hf(NMe₂)₃* + CpH", "doubts": ["Some of these results are doubtful; see the notes after them."], "r²SCAN+rVV10": {"reaction_energy_with_the_by_product_in_the_gas_eV": -0.36, "the_same_with_the_product_settled_to_a_lower_form_which_the_rates_do_not_use_eV": -1.19}, "notes_on_the_results": {"doubts": ["On its path the molecule comes near its periodic image, so the values include that contact."]}}], "notes_on_the_results": {"doubts": ["The face has rearranged under the bound molecule, in that 1 of its Hf–O bonds parted. The binding includes that, and no barrier to it was searched for."]}}}, "inhibitor_on_the_clean_surfaces": {"Cu(111)": {"cell": "0.88 nm², 64 atoms before the gas, 4×4 k-points and 510 eV", "whole_molecule": {"held_by": "2 bonds between its N and the face's Cu", "shortest_distances_Å": {"its N to the face's Cu": 2.09}, "bader_charge_of_the_bound_molecule_e": -0.05, "binding_energy_eV": {"r²SCAN+rVV10": -1.11, "rev-vdW-DF2": -0.79, "optB88-vdW": -0.88, "spread": "0.32 eV (29%)"}, "vibrations": "calculated", "desorption": {"log10_prefactor_per_second_at_250_C": 17.4, "log10_rate_constant_per_second": {"r²SCAN+rVV10": [5.4, 7.7, 9.2], "rev-vdW-DF2": [9.1, 10.7, 11.8], "optB88-vdW": [8.2, 10.0, 11.1], "spread": [3.7, 3.0, 2.6]}}}, "fastest_reaction_by_r²SCAN+rVV10_at_250_C": {"equation": "benzotriazole → C₆H₄N₃* + H*, by N–H scission", "doubts": ["Some of these results are doubtful; see the notes after them."], "sort": "scission of its N–H bond", "lengths_at_its_top_Å": {"N–H, parting": 1.43}, "bader_charge_of_the_gas's_atoms_at_its_end_e": -0.9, "reaction_energy_eV": {"r²SCAN+rVV10": -1.35, "rev-vdW-DF2": -0.89, "optB88-vdW": -0.95, "spread": "0.46 eV (34%)"}, "vibrations": "calculated", "log10_prefactor_per_second_at_250_C": 13.1, "notes_on_the_results": {"doubts": ["By r²SCAN+rVV10 at 250 °C its H could return within a second, so its rate holds only if that H is carried off."]}}, "other_reactions": [{"equation": "benzotriazole → C₆H₅N₃*, with its ring open", "r²SCAN+rVV10": {"reaction_energy_eV": -0.84}, "notes_on_the_results": {"doubts": ["At 250 °C its product mostly falls back."]}}, {"equation": "benzotriazole → C₆H₄N₃* + H*, by C–H scission", "r²SCAN+rVV10": {"reaction_energy_eV": -0.78}}]}, "HfO₂": {"whole_molecule": {"held_by": "1 bond between its N and the face's Hf, 1 hydrogen bond between its N and the face's H and 1 hydrogen bond between its H and the face's O", "shortest_distances_Å": {"its N to the face's Hf": 2.47, "its N to the face's H": 1.94, "its H to the face's O": 2.02}, "bader_charge_of_the_bound_molecule_e": 0.05, "binding_energy_eV": {"r²SCAN+rVV10": -1.6, "rev-vdW-DF2": -1.4, "optB88-vdW": -1.62, "HSE06-D3(BJ)": -1.71, "ωB97M-V": -1.63, "spread": "0.31 eV (19%)"}, "vibrations": "calculated", "desorption": {"log10_prefactor_per_second_at_250_C": 18.5, "log10_rate_constant_per_second": {"r²SCAN+rVV10": [0.7, 4.1, 6.4], "rev-vdW-DF2": [3.2, 6.1, 8.1], "optB88-vdW": [0.5, 4.0, 6.3], "HSE06-D3(BJ)": [-0.6, 3.1, 5.5], "ωB97M-V": [0.5, 3.9, 6.2], "spread": [3.8, 3.0, 2.6]}}}, "fastest_reaction_by_r²SCAN+rVV10_at_250_C": {"equation": "benzotriazole → C₆H₄N₃* + H*, by N–H scission", "doubts": ["Some of these results are doubtful; see the notes after them."], "sort": "scission of its N–H bond", "lengths_at_its_top_Å": {"N–H, parting": 1.28, "H–O, forming": 1.2, "N–Hf, forming": 2.54}, "bader_charge_of_the_gas's_atoms_at_its_end_e": -0.11, "reaction_energy_eV": {"r²SCAN+rVV10": -1.56, "rev-vdW-DF2": -1.28, "optB88-vdW": -1.5, "HSE06-D3(BJ)": -1.65, "ωB97M-V": -1.55, "spread": "0.37 eV (24%)"}, "vibrations": "calculated", "log10_prefactor_per_second_at_250_C": 12.7, "notes_on_the_results": {"doubts": ["By r²SCAN+rVV10 at 250 °C its product mostly falls back, so its rate rests on the assumed further step, and would be higher if that is quicker."]}}, "other_reactions": [{"equation": "OH* + benzotriazole → C₆H₄N₃* + H₂O", "doubts": ["Some of these results are doubtful; see the notes after them."], "r²SCAN+rVV10": {"reaction_energy_with_the_by_product_in_the_gas_eV": 0.71}, "notes_on_the_results": {"doubts": ["At 250 °C its product mostly falls back.", "Its rate has the by-product leave before the product takes its settled form. If the two go together, the reaction may last more readily than its rate says, by up to 6.9 decades in r²SCAN+rVV10 at 250 °C.", "A path with a saddle 0.30 eV lower was passed over, for its poorer product or its other stages."]}}]}}, "inhibitor_layers": {"Cu(111)": {"form": "a layer of C₆H₄N₃ from benzotriazole, held by N–Cu bonds (benzotriazole → C₆H₄N₃* + ½ H₂)", "molecules_in_the_cell": 7, "molecules_per_nm2": 4.7, "height_Å": 6.9, "bonds_to_the_face": {"N–Cu": {"for_each_molecule": 2.4, "mean_Å": 2.02}}, "share_of_the_face_hidden_from_above": 0.97, "widest_opening_from_above_Å": 0.7, "widest_opening_with_one_missing_Å": 2.1, "energy_of_adding_the_first_eV": {"r²SCAN+rVV10": -1.03, "rev-vdW-DF2": -0.71, "optB88-vdW": -0.81, "spread": "0.32 eV (31%)"}, "loss_by_H₂O": {"equation": "C₆H₄N₃* + H₂O → benzotriazole + OH*", "doubts": ["Some of these results are doubtful; see the notes after them."], "note": "In r²SCAN+rVV10 its top is crossed far faster than this, and the rate is set by the escape of what leaves.", "reaction_energy_with_the_by_product_adsorbed_eV": {"r²SCAN+rVV10": -0.49, "rev-vdW-DF2": -0.32, "optB88-vdW": -0.36, "spread": "0.17 eV (35%)"}, "reaction_energy_with_the_by_product_in_the_gas_eV": {"r²SCAN+rVV10": 0.84, "rev-vdW-DF2": 0.78, "optB88-vdW": 1.0, "spread": "0.22 eV (26%)"}, "vibrations": "calculated", "log10_rate_per_molecule_per_second": {"r²SCAN+rVV10": [-2.0, -0.2, 1.0], "rev-vdW-DF2": [-1.4, 0.4, 1.5], "optB88-vdW": [-4.0, -1.7, -0.3], "spread": [2.6, 2.1, 1.8]}, "notes_on_the_results": {"doubts": ["This is of H₂O's binding. The face has rearranged under the bound molecule, in that 1 of its Cu–N bonds parted. The binding includes that, and no barrier to it was searched for."]}}}, "HfO₂": {"form": "a layer of C₆H₄N₃ from benzotriazole, held by N–Hf bonds, in place of some of the face's OH (benzotriazole + OH* → C₆H₄N₃* + H₂O)", "molecules_in_the_cell": 5, "molecules_per_nm2": 4.2, "height_Å": 4.6, "bonds_to_the_face": {"N–Hf": {"for_each_molecule": 2.2, "mean_Å": 2.37}}, "share_of_the_face_hidden_from_above": 0.95, "widest_opening_from_above_Å": 1.5, "widest_opening_with_one_missing_Å": 1.6, "face's_protons_left_in_the_cell": {"O–H": 3}, "energy_of_adding_the_first_eV": {"r²SCAN+rVV10": -0.5, "rev-vdW-DF2": -0.4, "optB88-vdW": -0.48, "HSE06-D3(BJ)": -0.64, "ωB97M-V": -0.46, "spread": "0.24 eV (48%)"}, "loss_by_heat": {"equation": "C₆H₄N₃* + H* → benzotriazole", "doubts": ["Some of these results are doubtful; see the notes after them."], "note": "In r²SCAN+rVV10 its top is crossed far faster than this, and the rate is set by the escape of what leaves.", "reaction_energy_with_the_by_product_adsorbed_eV": {"r²SCAN+rVV10": 0.14, "rev-vdW-DF2": 0.1, "optB88-vdW": 0.07, "HSE06-D3(BJ)": 0.14, "ωB97M-V": 0.14, "spread": "0.07 eV (50%)"}, "reaction_energy_with_the_by_product_in_the_gas_eV": {"r²SCAN+rVV10": 1.17, "rev-vdW-DF2": 1.15, "optB88-vdW": 1.45, "HSE06-D3(BJ)": 1.21, "ωB97M-V": 1.3, "spread": "0.30 eV (26%)"}, "vibrations": "calculated", "log10_rate_per_molecule_per_second": {"r²SCAN+rVV10": [3.8, 6.3, 8.0], "rev-vdW-DF2": [4.0, 6.5, 8.2], "optB88-vdW": [0.4, 3.6, 5.7], "HSE06-D3(BJ)": [3.2, 5.9, 7.6], "ωB97M-V": [2.2, 5.0, 6.9], "spread": [3.6, 2.9, 2.5]}, "notes_on_the_results": {"doubts": ["The layer is crowded, in that its weakest molecule gains 0.4 eV less than a lone one in r²SCAN+rVV10. Any one molecule's loss can relieve that, so a fast loss may only thin the layer."]}}, "loss_by_H₂O": {"equation": "C₆H₄N₃* + H₂O → benzotriazole + OH*", "doubts": ["Some of these results are doubtful; see the notes after them."], "reaction_energy_with_the_by_product_in_the_gas_eV": {"r²SCAN+rVV10": 0.21, "rev-vdW-DF2": 0.16, "optB88-vdW": 0.34, "HSE06-D3(BJ)": 0.28, "ωB97M-V": 0.3, "spread": "0.18 eV (86%)"}, "vibrations": "calculated", "log10_rate_per_molecule_per_second": {"r²SCAN+rVV10": [3.9, 5.2, 5.4], "rev-vdW-DF2": [5.3, 5.4, 5.5], "optB88-vdW": [3.1, 4.1, 4.5], "HSE06-D3(BJ)": [3.9, 4.6, 5.0], "ωB97M-V": [2.9, 4.4, 4.8], "spread": [2.4, 1.3, 1.0]}, "notes_on_the_results": {"doubts": ["The layer is crowded, in that its weakest molecule gains 0.4 eV less than a lone one in r²SCAN+rVV10. Any one molecule's loss can relieve that, so a fast loss may only thin the layer."]}}}}, "precursor_on_a_full_layer": {"Cu(111)": {"cell": "1.48 nm², with 199 atoms in the slab and its layer, 2×2 k-points and a cutoff of 510 eV", "not_searched": ["The clean face's reaction HfCp(NMe₂)₃ → Hf(NMe₂)₃* + C₅H₅* wasn't searched here.", "The products of scission of one of its C–H bonds didn't keep their bonds as DFT relaxed them."], "whole_molecule": {"held_by": "no bond or hydrogen bond, going by distances", "shortest_distances_Å": {"its Hf to an inhibitor's H": 3.23}, "height_of_its_Hf_above_the_undisturbed_layer's_highest_heavy_atom_Å": 4.0, "bader_charge_of_the_bound_molecule_e": 0.01, "binding_energy_eV": {"r²SCAN+rVV10": -0.65, "rev-vdW-DF2": -0.56, "optB88-vdW": -0.83, "spread": "0.27 eV (42%)"}, "vibrations": "estimated", "desorption": {"log10_rate_constant_per_second": {"r²SCAN+rVV10": [12.7, "at once", "at once"], "rev-vdW-DF2": ["at once", "at once", "at once"], "optB88-vdW": [10.6, 12.2, "at once"]}}}}, "HfO₂": {"note": "These take the layer as given, though r²SCAN+rVV10 doesn't show it to stay at 150 or 250 or 350 °C.", "not_searched": ["The clean face's reaction O–H* + HfCp(NMe₂)₃ → O–Hf(NMe₂)₃* + CpH wasn't searched here.", "The clean face's reaction HfCp(NMe₂)₃ → Hf(C₅H₅)(NMe₂)₂* + NMe₂* wasn't searched here."], "whole_molecule": {"held_by": "no bond or hydrogen bond, going by distances", "shortest_distances_Å": {"its Hf to an inhibitor's H": 3.06}, "height_of_its_Hf_above_the_undisturbed_layer's_highest_heavy_atom_Å": 1.5, "bader_charge_of_the_bound_molecule_e": 0.01, "binding_energy_eV": {"r²SCAN+rVV10": -0.95, "rev-vdW-DF2": -0.83, "optB88-vdW": -1.19, "HSE06-D3(BJ)": -0.96, "spread": "0.36 eV (38%)"}, "vibrations": "estimated", "desorption": {"log10_prefactor_per_second_at_250_C": 19.1, "log10_rate_constant_per_second": {"r²SCAN+rVV10": [9.1, 11.1, 12.3], "rev-vdW-DF2": [10.6, 12.2, "at once"], "optB88-vdW": [6.3, 8.7, 10.4], "HSE06-D3(BJ)": [9.0, 11.0, 12.3], "spread": [4.3, 3.5, null]}}}}}, "precursor_on_a_layer_with_one_molecule_missing": {"Cu(111)": {"cell": "1.48 nm², with 186 atoms in the slab and its layer, 2×2 k-points and a cutoff of 510 eV", "not_searched": ["The clean face's reaction HfCp(NMe₂)₃ → Hf(NMe₂)₃* + C₅H₅* wasn't searched here."], "whole_molecule": {"held_by": "no bond or hydrogen bond, going by distances", "shortest_distances_Å": {"its C to an inhibitor's H": 2.47}, "height_of_its_Hf_above_the_undisturbed_layer's_highest_heavy_atom_Å": 2.6, "bader_charge_of_the_bound_molecule_e": -0.01, "binding_energy_eV": {"r²SCAN+rVV10": -0.83, "rev-vdW-DF2": -0.67, "optB88-vdW": -1.05, "spread": "0.38 eV (46%)"}, "vibrations": "estimated", "desorption": {"log10_prefactor_per_second_at_250_C": 19.1, "log10_rate_constant_per_second": {"r²SCAN+rVV10": [10.5, 12.2, "at once"], "rev-vdW-DF2": [12.4, "at once", "at once"], "optB88-vdW": [7.9, 10.1, 11.5], "spread": [4.5, null, null]}}}, "fastest_reaction_by_r²SCAN+rVV10_at_250_C": {"equation": "HfCp(NMe₂)₃ → C₁₁H₂₂HfN₃* + H*, by C–H scission", "doubts": ["Some of these results are doubtful; see the notes after them."], "sort": "scission of one of its C–H bonds", "lengths_at_its_top_Å": {"C–H, parting": 1.75}, "vibrations": "estimated", "log10_prefactor_per_second_at_250_C": 10.2, "notes_on_the_results": {"doubts": ["Its product has a HfC₁₁H₂₂N₃ with no bond to the face or the layer. Whether that would stay wasn't calculated.", "The search moved inhibitors by up to 2.1 Å across the face, and the energies include that. No barrier to those moves was calculated, so the layer may block more than this shows."]}}}}, "comparison": {"about": "These are calculated steps on ideal slabs, and no forecast of whether or where a film grows, even where the methods agree. A rule that we built on such steps called 22 of 50 published cases of selective deposition rightly (44%), where always saying “no selectivity” gets 25. What follows comes from the same states as the rates above. The precursor's uptake is how often an empty site gains it for at least a second. Where the bound molecule stays that long, every collision is assumed to count, less any that a calculated saddle before that state turns back. Otherwise it's the collisions times the chance of its likeliest reaction that leaves its central atom there. It has a range where a product can fall back or carry that atom off, or where the whole molecule, if it ignored its neighbours, would fill most sites but leaves within a second, as the further step that uses that state up takes a second or no time. Where r²SCAN+rVV10 has a by-product leave within that second, its calculated exit is the further step, and gives no range. By our own criterion the inhibitor stays where a lone molecule takes the layer's form within 100 s at 100 Pa, and then can't return to the gas within a second. A form that loses an H to a metal, or an acidic one to a bare metallic nitride's N or a metal's adsorbed O (whose hop to the metal is assumed), stays instead unless it's over 0.2 eV uphill in free energy, with that H adsorbed or gone as H₂ at 0.1 Pa, and always where we lack the H's energy. The layer is then taken to be complete, unless heat removes one of its molecules, or takes one over the top of a scission on a metal (other than a β hydrogen's), within a second, which may only thin it, and the precursor then has no rate. Nor has it where a form that wouldn't last crosses such a top, or loses one of two fragments other than H, sooner than it returns to the gas. Otherwise, where no form stays the surface is taken to be clean, though a few molecules may still break there, and where only another form does, whose layer wasn't calculated, the precursor has no rate. A layer is full by our own cut-off on what a further molecule gains, and a missing molecule's site is as it was before the inhibitor came. Further bonds, cross-links and reactions of a molecule's leftover ligands are left out, and only a few sorts of loss were searched. A form that has given off a by-product is assumed not to return, though on a hydroxylated oxide it might, by taking a neighbouring OH's proton.", "the_inhibitor's_fate": {"Cu(111)": {"note": "These leave out its decomposition, which has no calculated rate.", "r²SCAN+rVV10": ["stays unless it decomposes", "stays unless it decomposes", "stays unless it decomposes"], "rev-vdW-DF2": ["stays unless it decomposes", "stays unless it decomposes", "stays unless it decomposes"], "optB88-vdW": ["stays unless it decomposes", "stays unless it decomposes", "stays unless it decomposes"]}, "HfO₂": {"r²SCAN+rVV10": ["has no known fate (its layer's energies and a lone molecule's disagree)", "has no known fate (its layer's energies and a lone molecule's disagree)", "thins or decomposes"], "rev-vdW-DF2": ["has no known fate (its layer's energies and a lone molecule's disagree)", "has no known fate (its layer's energies and a lone molecule's disagree)", "thins or decomposes"], "optB88-vdW": ["has no known fate (its layer's energies and a lone molecule's disagree)", "has no known fate (its layer's energies and a lone molecule's disagree)", "thins or decomposes"], "HSE06-D3(BJ)": ["stays in another form", "has no known fate (its layer's energies and a lone molecule's disagree)", "thins or decomposes"], "ωB97M-V": ["has no known fate (its layer's energies and a lone molecule's disagree)", "has no known fate (its layer's energies and a lone molecule's disagree)", "thins or decomposes"]}}, "log10_of_the_precursor's_uptake_on_Cu(111)_over_that_on_HfO₂": {"without the inhibitor": {"r²SCAN+rVV10": [0.0, -0.1, -0.8], "rev-vdW-DF2": [-1.6, -2.5, -2.8], "optB88-vdW": [-0.1, -0.8, -1.6], "spread": [1.6, 2.4, 2.0]}}, "at_250_C": {"the inhibitor": "By r²SCAN+rVV10, on Cu(111) the inhibitor stays unless it decomposes, and on HfO₂ it has no known fate (its layer's energies and a lone molecule's disagree). On Cu(111) the layer's form lasts only if the H that it loses is carried off. On Cu(111) H₂O removes a better-held molecule of the layer in about 10^0 s (C₆H₄N₃* + H₂O → benzotriazole + OH*, +0.8 eV). What that leaves can differ from the calculated gap. On Cu(111) no rate is given for the layer's loss by heat. On HfO₂ the inhibitor would react in about 10^2.6 s, so a longer dose or a slightly lower barrier would leave some of it.", "without the inhibitor": "By r²SCAN+rVV10, on Cu(111) the precursor is taken up by reacting (HfCp(NMe₂)₃ → C₁₁H₂₂HfN₃* + H*, by C–H scission), at about 10^4 s⁻¹. On Cu(111) that holds only if the H that it loses doesn't return, which is unlikely unless it reacts further, as the step is uphill in free energy even with that H gone as H₂. On HfO₂ the precursor is taken up by reacting (O–H* + HfCp(NMe₂)₃ → O–Hf(C₅H₅)(NMe₂)₂* + HNMe₂), at about 10^4 s⁻¹. Its calculated uptake is within tenfold on the two by r²SCAN+rVV10 and optB88-vdW, but at least tenfold faster on HfO₂ by rev-vdW-DF2. It's over 1 s⁻¹ on both by all 3 methods."}}}